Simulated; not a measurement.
{"formula": "Ba3Pd4P4", "space_group": "C2/m", "property": "relaxed structure and formation energy", "method": {"name": "r²SCAN", "program": "dft", "known_error": "On compounds other than oxides and halides in our tests, it missed measured formation enthalpies by 0.06 eV per atom and volumes by 1.6% on average. Its competing phases and elements may have used any of our builds. Put on one zero, their energies agreed within 0.13 meV per atom in nine of ten, but about one magnetic run in fifty ended in another state."}, "notes": ["A learned potential took the relaxation's first steps, and DFT finished it. No distortion of lower symmetry was looked for, except any that an order of spins or orbitals brings, so the crystal may be unstable against one.", "The hull is built from a list of measured and predicted phases of these elements, in the same method. Most of those were relaxed by a learned potential and then loosely by DFT, which in a few left the potential's cell as it was.", "In our tests the cohesive energies of 22 transition metals missed by 0.4 eV per atom on average, and a compound carries its elements' errors in proportion.", "The states at the Fermi level are averaged over about 0.1 eV.", "A label such as Ba1 counts that element's sites, in the structure's order.", "The formation energy is relative to bcc Ba, fcc Pd (ferromagnetic in r²SCAN, unlike the real metal; the moments lower that metal by about 10 meV per Pd atom) and black P (measured enthalpies usually start from red P or else from white P, which lies higher)."], "values": {"formation_energy_eV_per_atom": -0.963, "energy_above_hull_meV_per_atom": 52, "cohesive_energy_eV_per_atom": 4.24, "band_gap_eV": 0.0, "states_at_fermi_level_per_eV_per_atom": 0.51, "unenhanced_sommerfeld_coefficient_mJ_per_K2_per_mol_of_atoms": 1.19, "density_g_per_cm3": 6.66, "volume_Å3_per_atom": 21.78, "magnetic_order": "none", "dimensions_of_bonding": 3, "is_polar": false, "nearest_neighbours_Å": {"P–P": 2.3, "Pd–P": 2.45, "Ba–Pd": 3.29}, "neighbours": {"Ba1": "4 Pd (2 at 3.31 and 2 at 3.33 Å) and 8 P at 3.36 Å", "Ba2": "8 Pd at 3.29 to 3.47 Å and 6 P at 3.32 to 3.46 Å [1 more P at 3.68 Å]", "Pd1": "3 P (1 at 2.45 and 2 at 2.49 Å) and 6 Ba at 3.31 to 3.37 Å [PdP₃ trigonal plane]", "Pd2": "4 P (2 at 2.47, 1 at 2.49 and 1 at 2.70 Å), 2 Pd at 2.93 Å and 4 Ba (1 at 3.29, 2 at 3.31 and 1 at 3.47 Å) [PdP₄ tetrahedron, angles 98 to 124°; 2 more Pd at 3.39 Å]", "P1": "5 Pd at 2.45 to 2.70 Å and 4 Ba (2 at 3.36 and 2 at 3.46 Å)", "P2": "1 P at 2.30 Å, 2 Pd at 2.49 Å and 6 Ba (1 at 3.32, 1 at 3.33 and 4 at 3.36 Å)"}, "lowest_mixture_of_other_formulas": [{"formula": "BaPdP", "space_group": "P2_1/c", "share_of_atoms": 0.545, "formation_energy_eV_per_atom": -1.107, "structure_is_from": "the Materials Project"}, {"formula": "BaPd2P2", "space_group": "P4/mmm", "share_of_atoms": 0.455, "formation_energy_eV_per_atom": -0.903, "structure_is_from": "the Materials Project"}], "energy_above_that_mixture_meV_per_atom": 52}, "structure": {"cell": {"a": 24.574, "b": 4.315, "c": 4.597, "beta": 100.5}, "sites": [["Ba", "2a", 0, 0, 0], ["Ba", "4i", 0.3529, 0, 0.8571], ["Pd", "4i", 0.0993, 0, 0.5994], ["Pd", "4i", 0.2505, 0, 0.2851], ["P", "4i", 0.2005, 0, 0.7107], ["P", "4i", 0.4523, 0, 0.4539]], "relaxed_in": "r²SCAN", "before_relaxation": {"source": "a calculated one from the Alexandria database", "space_group": "C2/m", "cell": {"a": 24.788, "b": 4.337, "c": 4.603, "beta": 100.57}, "sites": [["Ba", "2a", 0, 0, 0], ["Ba", "4i", 0.3532, 0, 0.8554], ["Pd", "4i", 0.0989, 0, 0.5996], ["Pd", "4i", 0.2498, 0, 0.2716], ["P", "4i", 0.2002, 0, 0.7089], ["P", "4i", 0.4524, 0, 0.4536]]}}, "notes_on_the_results": {"notes": ["Through its 8 P, Ba1 shares faces with 4 Ba, edges with 8 Ba and 4 Pd, and corners with 8 Ba and 8 Pd. Through its 6 P, Ba2 shares faces with 2 Ba, edges with 4 Ba and 8 Pd, and corners with 8 Ba (Ba–P–Ba 135 to 136°) and 8 Pd. Through its 3 P, Pd1 shares edges with 6 Ba, and corners with 4 Ba and 6 Pd (Pd–P–Pd 118 to 120°). Through its 4 P, Pd2 shares edges with 4 Ba and 4 Pd, and corners with 8 Ba and 8 Pd (Pd–P–Pd 118 to 124°).", "Another structure of this formula, one from OQMD in space group Pmmm, lies 24 meV per atom below the crystal. That structure has a formation energy of −0.987 eV per atom and 21.7 Å³ per atom, and is listed with 11 atoms in its primitive cell. On its own mesh of k-points, that structure's gap is zero in r²SCAN.", "No lower state came from starting with parallel or opposed spins."]}, "run_times": {"relaxation_and_ground_state": ["The learned potential PET-MAD, first guess at the structure, which DFT may not use (11 atoms): 12 s on 4 vCPUs (AMD EPYC).", "r²SCAN single point, 3 runs (11 atoms): from 17 s (160 k-points, light settings) to 28 s (49 k-points, spin-polarised) on 4 vCPUs (Intel Xeon), summing to 64 s.", "r²SCAN single point, 9 runs: from 5 s (11 atoms, 128 k-points, spin-polarised, light settings) to 33 s (22 atoms, 80 k-points, spin-polarised, light settings) on 16 vCPUs, summing to 2.5 min.", "r²SCAN relaxation (11 atoms, 160 k-points, 8 steps): 34 s on 16 vCPUs (AMD EPYC).", "r²SCAN single point with band energies (11 atoms, 200 k-points, bands at 256 k-points): 22 s on 16 vCPUs (Intel Xeon).", "Together these used 61 vCPU-minutes."]}}